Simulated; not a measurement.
{"formula": "Ba2ScTaSe6", "space_group": "Fm-3m", "property": "band gap", "method": {"name": "HSE06, without phonons or spin–orbit coupling, but for the values that name the coupling", "program": "dft", "known_error": "In our tests on 27 semiconductors to which it gave under 1 eV, HSE06 missed the measured gap by 0.2 eV on average."}, "notes": ["The change that spin–orbit coupling makes to the gap is from HSE06 made self-consistent with it.", "In our tests on 16 gaps under 4 eV, HSE06 with the coupling was 0.2 eV narrower than measured on average, and it can be 1 eV narrower in an ionic crystal."], "values": {"band_gap_eV": 0.46, "gap_type": "direct", "valence_top_at": "Γ", "conduction_bottom_at": "Γ", "least_direct_gap_eV": 0.46, "band_gap_with_spin_orbit_eV": 0.32, "least_direct_gap_with_spin_orbit_eV": 0.32}, "structure": {"cell": {"a": 10.294}, "sites": [["Ba", "8c", 0.25, 0.25, 0.25], ["Sc", "4a", 0, 0, 0], ["Ta", "4b", 0.5, 0.5, 0.5], ["Se", "24e", 0.2539, 0, 0]], "relaxed_in": "r²SCAN+rVV10", "starting_structure": "a calculated one from the Open Quantum Materials Database"}, "ground_state": {"method": "r²SCAN+rVV10", "program": "dft", "energy_above_hull_meV_per_atom": 86, "band_gap_eV": 0.14, "band_gap_with_spin_orbit_eV": 0.0, "magnetic_order": "none"}, "run_times": {"this_property": ["HSE06 single point, 2 runs (10 atoms, 4×4×4 k-mesh): 16 to 17 s each on 16 vCPUs (AMD EPYC).", "HSE06 single point with band energies (10 atoms, 4×4×4 k-mesh, bands at 2 k-points): 26 s on 16 vCPUs (AMD EPYC).", "HSE06+SOC single point (10 atoms, 4×4×4 k-mesh): 3.0 min on 16 vCPUs (AMD EPYC).", "HSE06+SOC single point with band energies, 3 runs (10 atoms, 4×4×4 k-mesh, bands at 2 k-points): 2.4 to 3.2 min each on 32 vCPUs (AMD EPYC), summing to 8.3 min.", "Together these used 5.5 vCPU-hours."]}}